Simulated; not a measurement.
{"formula": "SrZnZr2N4", "space_group": "Cmcm", "property": "orbital make-up of the electronic states", "method": {"name": "r²SCAN, with Löwdin's projections of the states", "program": "our DFT code", "known_error": "In our tests on 61 crystals, our DFT code and VASP agreed within 0.05 eV on a centre and 1 point on a share nine times in ten, but another choice of orbitals often changes a share by 10 to 60% of itself, and typically moves a centre by 0.1 eV, or by 0.3 for an early metal's d and 0.7 for a metal's p."}, "notes": ["Our DFT code projects the states on free atoms' orbitals, made orthogonal by Löwdin's method, and our own script averages over energy, so counts and shares are approximate.", "A shell's centre is the mean energy of the middle 80% of its filled states, over all its element's atoms, and its marks are the means around their 10% and 90% points. Its count includes its share of the bonds, so a formally empty shell has one too.", "What a shell has below the lowest energy that is counted, as in the 2s bands of N, O and F, is left out, so its count can be short.", "In our tests against measurement (in arXiv:1505.05245 and arXiv:2007.11150), r²SCAN put the d states of Zn and Cd 1.6 to 3.2 eV too high.", "Energies are from the valence-band top, and states are counted down to −12 eV, or −17 for Zn 3d. A shell may have gaps between its marks, so its centre is a mean and needn't be a level. Weight in a distant band can pull a mark far out, and the centre too.", "The shares of the highest filled and the lowest empty state are means over any states that are degenerate with them. Those within 0.3 eV can differ, since a flatter band nearby can outweigh that state.", "The rest of the states lies in shells that aren't named, such as most elements' outer s, or in no orbital, as between the atoms. Most metals' empty p shells aren't projected on, so their neighbours' counts and shares take in part of that weight.", "The empty d shell of Sr is projected on for the shares, and not for the counts.", "The d shell of Sr is wide enough to take in part of the neighbours' states, so its weight in the filled states can be too high."], "values": {"filled_shells": {"Zn 3d": {"electrons_per_atom": 9.9, "centre_eV": -6.52, "lower_mark_eV": -6.8, "upper_mark_eV": -4.6}, "Zr 4d": {"electrons_per_atom": 2.1, "centre_eV": -3.11, "lower_mark_eV": -4.9, "upper_mark_eV": -1.5}, "N 2p": {"electrons_per_atom": 4.4, "centre_eV": -2.46, "lower_mark_eV": -4.9, "upper_mark_eV": -0.8}}, "shares_within_0.3_eV_of_the_valence_band_top_percent": {"N 2p": 85, "Zn 3d": 6, "Sr 4d": 3, "Zr 4d": 3, "the rest": 3}, "shares_within_0.3_eV_of_the_conduction_band_bottom_percent": {"Zr 4d": 64, "N 2p": 19, "Sr 4d": 10, "Zn 3d": 1, "the rest": 5}, "shares_of_the_highest_filled_state_percent": {"N 2p": 90, "Zn 3d": 6, "Sr 4d": 1, "the rest": 3}, "shares_of_the_lowest_empty_state_percent": {"Zr 4d": 65, "N 2p": 17, "Sr 4d": 12, "Zn 3d": 2, "the rest": 5}}, "structure": {"cell": {"a": 3.337, "b": 11.156, "c": 11.393}, "sites": [["Sr", "4c", 0, 0.1013, 0.25], ["Zn", "4c", 0, 0.835, 0.25], ["Zr", "8f", 0, 0.366, 0.0504], ["N", "4a", 0, 0, 0], ["N", "4c", 0, 0.4302, 0.25], ["N", "8f", 0, 0.2589, 0.6032]], "relaxed_in": "r²SCAN", "starting_structure": "a calculated one from the Alexandria database"}, "ground_state": {"method": "r²SCAN", "program": "our DFT code", "energy_above_hull_meV_per_atom": 0, "magnetic_order": "none"}, "notes_on_the_results": {"notes": ["The remaining notes are on the crystal's structure and ground state.", "At its size, the gap in r²SCAN is typically 20 to 40% too narrow, by our tests, and can be under half the real one."]}, "run_times": {"this_property": ["Our DFT code, r²SCAN single point with density of states, 2 runs (16 atoms, 243 k-points, 1,445-point k-mesh for the density of states): 25 to 37 s each on 16 vCPUs (AMD EPYC).", "Of these, the runs added for the analysis of the shells (methods run: r²SCAN) used 9.9 vCPU-minutes.", "Of these, the runs added for the analysis of the band edges (methods run: r²SCAN) used 6.7 vCPU-minutes.", "A calculation may also rest on runs that weren't added for it."]}}